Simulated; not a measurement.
{"formula": "LaSc2Ni9", "space_group": "R-3m", "property": "electric field gradients and quadrupole couplings", "method": {"name": "r²SCAN", "program": "our DFT code", "known_error": "In our tests on 74 crystals, none a known magnet or with a U, 83 quadrupole couplings lay typically 10% from the measured ones, but small ones can be far off, and in four salts with nearly degenerate d orbitals Fe's Mössbauer splittings were mostly 1.6 to 3 times too large."}, "notes": ["The gradients are for atoms at rest. Vzz is the tensor's principal value of largest size. A coupling is the size of eQVzz/h, for the isotope's tabulated quadrupole moment Q (Stone, IAEA, INDC(NDS)-0833, 2021). A site's number counts its element's sites in the structure's order.", "The gradients are those of the magnetic state, whose order, uneven filling of the orbitals or slight distortion can give a site a gradient or an asymmetry that the structure's symmetry forbids. Where it makes a site's atoms differ, the largest is given. An NQR line leaves out the hyperfine field of that order, which would split it."], "caution": "Some of these results are doubtful; see the notes after them.", "values": {"sites": {"La": {"Vzz_1e21_V_per_m2": 4.63, "asymmetry": 0.0, "isotope": "139La", "quadrupole_coupling_size_MHz": 23.1, "highest_NQR_line_MHz": 4.95}, "Sc": {"Vzz_1e21_V_per_m2": 0.69, "asymmetry": 0.0, "Vzz_axis": "along c", "isotope": "45Sc", "quadrupole_coupling_size_MHz": 3.7, "highest_NQR_line_MHz": 0.792}, "Ni1": {"Vzz_1e21_V_per_m2": -1.29, "asymmetry": 0.0, "isotope": "61Ni", "quadrupole_coupling_size_MHz": 5.05, "highest_NQR_line_MHz": 2.53}, "Ni2": {"Vzz_1e21_V_per_m2": -2.58, "asymmetry": 0.0, "isotope": "61Ni", "quadrupole_coupling_size_MHz": 10.1, "highest_NQR_line_MHz": 5.05}, "Ni3": {"Vzz_1e21_V_per_m2": -3.28, "asymmetry": 0.52, "isotope": "61Ni", "quadrupole_coupling_size_MHz": 12.9, "highest_NQR_line_MHz": 6.71}}}, "structure": {"cell": {"a": 4.887, "c": 23.682}, "sites": [["La", "3a", 0, 0, 0], ["Sc", "6c", 0, 0, 0.1425], ["Ni", "3b", 0, 0, 0.5], ["Ni", "6c", 0, 0, 0.3334], ["Ni", "18h", 0.1648, 0.8352, 0.2474]], "relaxed_in": "r²SCAN", "starting_structure": "a guess, made by putting other elements into a known structure and scaling its cell"}, "ground_state": {"method": "r²SCAN", "program": "our DFT code", "energy_above_hull_meV_per_atom": 0, "magnetic_order": "ferromagnetic"}, "notes_on_the_results": {"notes": ["The gradient at Ni1, Ni2 and Ni3 is less sure than the known error says. In our repeats of gradients over 0.3 × 10²¹ V/m² that passed our other checks, our DFT code's and VASP's sizes differed by over a quarter at 17 of 48 sites of Ni and 12 of 44 of Ir, against 4% of all others.", "At La, Ni1, Ni2 and Ni3, a coarser mesh of k-points may change the gradient by up to a quarter, or by 0.04 × 10²¹ V/m² where it is small.", "The remaining notes are on the crystal's structure and ground state.", "DFT often gives a metal weak moments that the real one lacks, so this one's may not be real."]}, "run_times": {"this_property": ["Our DFT code, r²SCAN single point with electric field gradients, 2 runs (12 atoms, spin-polarised): 56 s (500 k-points) and 80 s (1,323 k-points) on 16 vCPUs (Intel Xeon)."]}}